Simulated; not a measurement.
{"formula": "Ba3NiO5", "space_group": "I4/mcm", "property": "relaxed structure and formation energy", "method": {"name": "r²SCAN+U (U = 2.4 eV on Ni)", "program": "dft", "known_error": "On oxides and halides with a U in our tests, it missed measured formation enthalpies by 0.03 eV per atom and volumes by 1% on average. Its competing phases and elements may have used any of our builds. Put on one zero, their energies agreed within 0.13 meV per atom in nine of ten, but about one magnetic run in fifty ended in another state."}, "notes": ["A learned potential took the relaxation's first steps, and DFT finished it. No distortion of lower symmetry was looked for, except any that an order of spins or orbitals brings, so the crystal may be unstable against one.", "The hull is built from a list of measured and predicted phases of these elements, in the same method. Most of those were relaxed by a learned potential and then loosely by DFT, which in a few left the potential's cell as it was.", "The energies of the metals with a U, and of O₂, F₂ and Cl₂, each have a shift that is fitted to measured formation enthalpies.", "The states at the Fermi level are averaged over about 0.1 eV.", "A label such as Ba1 counts that element's sites, in the structure's order.", "The formation energy is relative to bcc Ba, Ni's fitted energy and O₂'s fitted energy.", "Our list of phases has no other structure of this formula, so none was compared.", "r²SCAN+U can choose the wrong magnetic order, or give one to a crystal that really has none."], "caution": "Some of these results are doubtful; see the notes after them.", "structure": {"cell": {"a": 7.257, "c": 11.617}, "sites": [["Ba", "4a", 0, 0, 0.25], ["Ba", "8h", 0.1741, 0.6741, 0], ["Ni", "4b", 0, 0.5, 0.25], ["O", "4c", 0, 0, 0], ["O", "16l", 0.1395, 0.6395, 0.3463]], "relaxed_in": "r²SCAN+U (U = 2.4 eV on Ni)", "before_relaxation": {"source": "a calculated one from the Alexandria database", "space_group": "I4/mcm", "cell": {"a": 7.327, "c": 11.841}, "sites": [["Ba", "4a", 0, 0, 0.25], ["Ba", "8h", 0.1747, 0.6747, 0], ["Ni", "4b", 0, 0.5, 0.25], ["O", "4c", 0, 0, 0], ["O", "16l", 0.1367, 0.6367, 0.3485]]}}, "values": {"formation_energy_eV_per_atom": -2.234, "energy_above_hull_meV_per_atom": 68, "band_gap_eV": 0.0, "states_at_fermi_level_per_eV_per_atom": 0.32, "unenhanced_sommerfeld_coefficient_mJ_per_K2_per_mol_of_atoms": 0.74, "density_g_per_cm3": 5.98, "volume_Å3_per_atom": 16.99, "magnetic_order": "ferromagnetic", "kind_of_order_is_decided_in_this_method": true, "net_moment_μB_per_formula_unit": 4.0, "dimensions_of_bonding": 3, "is_polar": false, "nearest_neighbours_Å": {"Ni–O": 1.82, "Ba–O": 2.62}, "neighbours": {"Ba1": "10 O (2 at 2.90 and 8 at 3.02 Å)", "Ba2": "8 O (2 at 2.62, 2 at 2.68 and 4 at 2.90 Å)", "Ni": "4 O at 1.82 Å [NiO₄ tetrahedron, angles 104 to 112°]", "O1": "6 Ba (4 at 2.68 and 2 at 2.90 Å)", "O2": "1 Ni at 1.82 Å and 5 Ba (1 at 2.62, 2 at 2.90 and 2 at 3.02 Å)"}, "shortest_distances_of_other_pairs_Å": {"Ba–Ni": 3.41, "Ba–Ba": 3.57}, "lowest_mixture_of_other_formulas": [{"formula": "BaNiO3", "space_group": "P6_3/mmc", "share_of_atoms": 0.556, "formation_energy_eV_per_atom": -1.875, "structure_is_from": "the Materials Project"}, {"formula": "BaO", "space_group": "Fm-3m", "share_of_atoms": 0.444, "formation_energy_eV_per_atom": -2.833, "structure_is_from": "the Materials Project"}], "energy_above_that_mixture_meV_per_atom": 68}, "notes_on_the_results": {"notes": ["Through its 10 O, Ba1 shares faces with 8 Ba, edges with 4 Ba and 4 Ni, and corners with 10 Ba. Through its 8 O, Ba2 shares faces with 9 Ba, edges with 2 Ni, and corners with 6 Ba and 2 Ni. Through its 4 O, Ni shares edges with 8 Ba, and corners with 4 Ba.", "The relaxed crystal is itself among the listed phases, one from Alexandria.", "A distortion to a lower symmetry strains the crystal by up to 0.6% and shifts atoms by up to 0.01 Å, which is averaged out in the structure that is given.", "Occupations of the d shells' natural orbitals, out of 1 for each spin, with U = 2.4 eV on Ni: Ni, majority 1.00 × 2, 0.99 × 3 and minority 0.99, 0.78, 0.46, 0.45, 0.39.", "The electrons with a U may settle in several states, and this is the lowest that a search found in this cell.", "The crystal comes out as a metal with its U, which suits insulators: a U favours moments, and an order of charges or orbitals that would open a gap can be missed."]}, "run_times": {"relaxation_and_ground_state": ["The learned potential PET-OMat, first guess at the structure, which DFT may not use (18 atoms): 13 s on 4 vCPUs (Intel Xeon).", "r²SCAN+U single point, 15 runs (18 atoms): from 10 s (16 k-points, spin-polarised, light settings) to 82 s (400 k-points, spin-polarised) on 4 vCPUs, summing to 7.0 min.", "r²SCAN+U single point, 16 runs (spin-polarised): from 13 s (18 atoms, 5×5×5 k-mesh, light settings) to 97 s (72 atoms, 100 k-points) on 16 vCPUs (AMD EPYC), summing to 9.2 min.", "r²SCAN+U search for the lowest filling of the orbitals, 2 runs (18 atoms, 2×2×2 k-mesh, spin-polarised, light settings): 10 s to 2.1 min each on 4 vCPUs.", "r²SCAN+U relaxation, 4 runs (18 atoms, 5×5×5 k-mesh): from 21 s (6 steps) to 64 s (spin-polarised, 5 steps) on 4 vCPUs, summing to 2.9 min.", "r²SCAN+U relaxation, 5 runs (spin-polarised): from 39 s (36 atoms, 64 k-points, 4 steps) to 2.0 min (36 atoms, 200 k-points, 6 steps) on 16 vCPUs (AMD EPYC), summing to 6.0 min.", "r²SCAN+U relaxation (18 atoms, 7×7×7 k-mesh, spin-polarised, 3 steps): 5 s on one H100 GPU.", "r²SCAN+U single point (18 atoms, 5×5×5 k-mesh, spin-polarised, light settings): 67 s on 4 vCPUs (AMD EPYC).", "r²SCAN+U single point (18 atoms, 5×5×5 k-mesh, spin-polarised, light settings): 40 s on 16 vCPUs (AMD EPYC).", "r²SCAN+U single point with band energies, 2 runs (18 atoms, 7×7×7 k-mesh, spin-polarised): 31 s (bands at 11 k-points) and 55 s (bands at 148 k-points) on 16 vCPUs.", "r²SCAN+U single point with band energies (18 atoms, 7×7×7 k-mesh, bands at 15 k-points, spin-polarised): 4 s on one H100 GPU.", "Together these used 5.5 vCPU-hours and 9 s of an H100."]}}